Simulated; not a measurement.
{"formula": "Fe2Sc3B2N3", "space_group": "I4/mmm", "property": "magnetic ground state among collinear orders", "method": {"name": "r²SCAN", "program": "dft", "known_error": "On metals of V to Ni other than oxides and halides in our tests, it told rightly whether a magnet has a net moment or is an antiferromagnet in 82 of 96, made strong magnets' net moments 14% too large on average, and gave moments to 13 of 22 that have no magnetic order. Its competing phases and elements may have used any of our builds. Put on one zero, their energies agreed within 0.13 meV per atom in nine of ten, but about one magnetic run in fifty ended in another state."}, "notes": ["The moments are spins alone, and a site's is that within a sphere whose radius is about 0.4 of its atom's shortest bond.", "A label such as Sc2 counts that element's sites, in the structure's order.", "Moments that are too large can reverse the polarisation's sign, as they do in iron.", "In our tests r²SCAN made most magnetic metals' net moments too large, a few by over half. A weak moment can be several times too large, and even a large one may not be real."], "caution": "Some of these results are doubtful; see the notes after them.", "values": {"magnetic_order": "ferromagnetic", "kind_of_order_is_decided_in_this_method": false, "net_moment_μB_per_formula_unit": 2.73, "magnetisation_T": 0.31, "site_moments_μB": {"Fe": 1.65, "Sc2": -0.04, "B": -0.05}, "spin_polarisation_at_fermi_level_percent": -6, "list_of_orders": [{"order": "parallel spins", "energy_meV_per_magnetic_atom": 0}, {"order": "spins opposed in none of the Fe–Fe pairs at 2.30 Å and all at 9.83 Å", "energy_meV_per_magnetic_atom": 3.7}, {"order": "spins opposed in 1/4 of the Fe–Fe pairs at 2.30 Å and all at 9.83 Å", "energy_meV_per_magnetic_atom": 75}, {"order": "spins opposed in half of the Fe–Fe pairs at 2.30 Å and none at 9.83 Å", "energy_meV_per_magnetic_atom": 147}, {"order": "spins opposed in all of the Fe–Fe pairs at 2.30 Å and all at 9.83 Å (1.2 μB on Fe)", "energy_meV_per_magnetic_atom": 309}]}, "structure": {"cell": {"a": 3.254, "c": 19.663}, "sites": [["Fe", "4d", 0, 0.5, 0.25], ["Sc", "2a", 0, 0, 0], ["Sc", "4e", 0, 0, 0.3844], ["B", "4e", 0, 0, 0.1827], ["N", "2b", 0, 0, 0.5], ["N", "4e", 0, 0, 0.1085]], "relaxed_in": "r²SCAN", "starting_structure": "a calculated one from the Alexandria database"}, "ground_state": {"method": "r²SCAN", "program": "dft", "energy_above_hull_meV_per_atom": 111}, "notes_on_the_results": {"notes": ["By their coarse meshes of k-points, the list's energies can be several meV off.", "The polarisation is averaged over about 0.1 eV, and is negative since it favours the minority spin.", "The magnetic order is undecided, since the lowest states are too close to rank with confidence. One of them has opposed spins and no net moment, and the values are for another.", "This is the lowest state found from 14 collinear starts. The list's distances and energies, per Fe, are from rougher runs with fewer k-points, on the structure relaxed from parallel spins. With the full k-points, and relaxed only where that promised a gain, the best other state lies 2.3 meV per Fe higher. The list leaves out further states, from +147 up."]}}